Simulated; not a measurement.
{"formula": "Rb3Ba2NpTe6", "space_group": "C2/m", "property": "altermagnetism and spin splitting", "method": {"name": "r²SCAN+rVV10", "program": "dft", "known_error": "Its classing of a given order agreed with a second analysis for all 137 antiferromagnets in our tests, so it is as sure as the calculated order and structure."}, "notes": ["In the calculated order, spins are opposed in all of the Np–Np pairs at 8.34 Å and in none at 8.36 Å. The real crystal's pattern can be another.", "The values leave out spin–orbit coupling.", "The remaining notes are on the crystal's structure and ground state.", "A partly filled 5f shell has several states in r²SCAN, and a calculation can end in one that is up to 0.1 eV per atom above the lowest, with another gap and another ranking of the magnetic orders.", "The moments on neptunium are the spins alone, without the orbital moment, which opposes the spin and is usually as large or larger. The real moments on neptunium, and their order, may be quite different, or they may vanish.", "r²SCAN+rVV10 can choose the wrong magnetic order, or give one to a crystal that really has none."], "caution": "The crystal's structure or ground state is in some doubt; see the notes after the results.", "structure": {"cell": {"a": 8.364, "b": 14.437, "c": 8.896, "beta": 108.31}, "sites": [["Rb", "2a", 0, 0, 0], ["Rb", "4g", 0, 0.323, 0], ["Ba", "4h", 0, 0.1652, 0.5], ["Np", "2d", 0, 0.5, 0.5], ["Te", "4i", 0.281, 0, 0.7165], ["Te", "8j", 0.2185, 0.3516, 0.7132]], "relaxed_in": "r²SCAN+rVV10", "starting_structure": "a calculated one from the Alexandria database"}, "values": {"is_altermagnet": false, "largest_spin_moment_within_a_sphere_μB": 3.2}, "ground_state": {"method": "r²SCAN+rVV10", "program": "dft", "energy_above_hull_meV_per_atom": 77, "magnetic_order": "antiferromagnetic"}, "notes_on_the_results": {"notes": ["It isn't an altermagnet, since a translation takes one spin's atoms to the other's, which makes the two spins' bands the same at every k-point. None of the orders that were searched is one.", "The remaining notes are on the crystal's structure and ground state.", "The ground state's band edges weren't searched for again with spin–orbit coupling, so its gap with that may be too wide.", "In r²SCAN+rVV10, a gap as narrow as this crystal's is often half the real one, or less."]}}